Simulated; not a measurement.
{"series": "Wet etching by acetic acid, with 3 further water molecules: Si–N(SiH₃)₂, with NH₂ or OH on the centre", "what_changes": "the number of OH groups on the centre", "about": "These values are gathered from the members' own records, and the series may have further members that aren't given here. A pair of members is compared in the methods that have both. The methods disagree on it if two put it in opposite orders, each by more than any stated margin, and it's otherwise too close to tell if one is within that margin. Signs are counted likewise. A percentage is null where the mean size is within the margin. Agreement between methods doesn't show that they're right.", "quantities": [{"quantity": "the free energy of the whole reaction with the neutral reagent, between separate molecules with no explicit water at 25 °C, in kJ/mol", "methods_and_checks": ["Each cluster is a free molecule, whose name gives the bond that breaks after a dash, or as atoms 1 and 2 of its SMILES, and one step's rate isn't a film's etch rate. The functionals' values are def2-TZVPD single points by PySCF 2.15.1, in SMD water unless another continuum is named, on B3LYP-D4's structures, which a learned potential proposed, and with B3LYP-D4's vibrations. Any CCSD(T) is Psi4 1.11's DLPNO, with MP2's correction to the basis limit and ωB97M-V's solvation. The separate reactants are the cluster alone, and the etchant with its waters, each at 1 mol/L but for water, which is pure.", "Against eight measured equilibria, ωB97M-V's net reactions are 28 kJ/mol (109%) too favourable for the four in which HF replaces a borate's OH, and 6 (47%) off on average for the rest."], "members": [{"member": "Si(NH₂)₃–N(SiH₃)₂", "ωB97M-V": -26.9, "PBE0-D3(BJ)": -22.2, "r²SCAN-D4": -28.8, "LC-ωPBE-D3(BJ)": -21.5, "CCSD(T)": -26.0, "ωB97M-V in C-PCM": -28.6}, {"member": "Si(OH)₃–N(SiH₃)₂", "ωB97M-V": -16.4, "PBE0-D3(BJ)": -12.4, "r²SCAN-D4": -18.4, "LC-ωPBE-D3(BJ)": -10.2, "CCSD(T)": -16.8, "ωB97M-V in C-PCM": -18.8}], "agreement": {"margin": 4.0, "all methods": {"on_each_member's_sign": {"agree": 2, "disagree": 0}, "on_each_pair's_order": {"agree": 1, "disagree": 0}}, "PBE0-D3(BJ) against ωB97M-V": {"on_each_member's_sign": {"agree": 2, "disagree": 0}, "on_each_pair's_order": {"agree": 1, "disagree": 0}, "mean_difference": 4.35, "mean_absolute_difference_as_percent_of_the_mean_size": 20.1, "mean_absolute_difference_in_changes_between_members_as_percent_of_their_mean_size": 6.7}, "r²SCAN-D4 against ωB97M-V": {"on_each_member's_sign": {"agree": 2, "disagree": 0}, "on_each_pair's_order": {"agree": 1, "disagree": 0}, "mean_difference": -1.95, "mean_absolute_difference_as_percent_of_the_mean_size": 9.0, "mean_absolute_difference_in_changes_between_members_as_percent_of_their_mean_size": 1.0}, "LC-ωPBE-D3(BJ) against ωB97M-V": {"on_each_member's_sign": {"agree": 2, "disagree": 0}, "on_each_pair's_order": {"agree": 1, "disagree": 0}, "mean_difference": 5.8, "mean_absolute_difference_as_percent_of_the_mean_size": 26.8, "mean_absolute_difference_in_changes_between_members_as_percent_of_their_mean_size": 7.6}, "CCSD(T) against ωB97M-V": {"on_each_member's_sign": {"agree": 2, "disagree": 0}, "on_each_pair's_order": {"agree": 1, "disagree": 0}, "mean_difference": 0.25, "mean_absolute_difference_as_percent_of_the_mean_size": 3.0, "mean_absolute_difference_in_changes_between_members_as_percent_of_their_mean_size": 12.4}, "ωB97M-V in C-PCM against ωB97M-V": {"on_each_member's_sign": {"agree": 2, "disagree": 0}, "on_each_pair's_order": {"agree": 1, "disagree": 0}, "mean_difference": -2.05, "mean_absolute_difference_as_percent_of_the_mean_size": 9.5, "mean_absolute_difference_in_changes_between_members_as_percent_of_their_mean_size": 6.7}}}]}